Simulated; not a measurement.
{"formula": "Ge8Te7Se", "space_group": "R3m", "property": "band gap", "method": {"name": "HSE06, without phonons or spin–orbit coupling, but for the values that name the coupling", "program": "dft"}, "notes": ["Whether the gap is direct is left open, since the calculated cell is nearly 8 copies of a smaller one, whose bands it folds together.", "The change that spin–orbit coupling makes to the gap is from HSE06 made self-consistent with it.", "In our tests on 16 gaps under 4 eV, HSE06 with the coupling was 0.2 eV narrower than measured on average, and it can be 1 eV narrower in an ionic crystal."], "structure": {"cell": {"a": 8.284, "c": 21.624}, "sites": [["Ge", "3a", 0, 0, 0], ["Ge", "3a", 0, 0, 0.4993], ["Ge", "9b", 0.1585, 0.8415, 0.8318], ["Ge", "9b", 0.1654, 0.8346, 0.334], ["Te", "3a", 0, 0, 0.2663], ["Te", "9b", 0.1665, 0.8335, 0.0991], ["Te", "9b", 0.1666, 0.8334, 0.5991], ["Se", "3a", 0, 0, 0.7716]], "relaxed_in": "r²SCAN+rVV10", "starting_structure": "an ordered model of a disordered alloy, made by putting other elements into a structure from the Materials Project or the Crystallography Open Database and relaxing it with the learned potential PET-OMat"}, "values": {"band_gap_eV": 0.62, "gap_type": null, "least_direct_gap_eV": null, "band_gap_with_spin_orbit_eV": 0.53}, "ground_state": {"method": "r²SCAN+rVV10", "program": "dft", "energy_above_hull_meV_per_atom": 37, "band_gap_eV": 0.43, "band_gap_with_spin_orbit_eV": 0.35, "magnetic_order": "none"}, "notes_on_the_results": {"on_the_method": {"known_error": "In our tests on 27 semiconductors to which it gave under 1 eV, HSE06 missed the measured gap by 0.2 eV on average."}}, "run_times": {"this_property": ["HSE06 single point with band energies, 2 runs (16 atoms): 23 s (2×2×2 k-mesh, bands at 1 k-point) and 1.8 min (50 k-points, bands at 3 k-points) on 16 vCPUs (AMD EPYC).", "HSE06+SOC single point with band energies (16 atoms, 2×2×2 k-mesh, bands at 1 k-point): 86 s on 32 vCPUs (AMD EPYC).", "Together these used 80 vCPU-minutes."]}}